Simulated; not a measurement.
{"step": "CH2CCHC* → CHCCHC* + H*", "face": "RuAl(110)", "about": "Part of a network of reactions for the thermal atomic layer deposition of RuAl on itself. The slab was cut from the crystal at rev-vdW-DF2's lattice (a = 2.993 Å), and is 6.3 Å thick, with its lowest 50% of atoms held and Al and Ru outermost. In rev-vdW-DF2 its surface energy is 42% above that of the lowest face that was tried, (100), at chemical potentials midway between those of the film's equilibria with its two neighbouring solids. In rev-vdW-DF2's tests of this slab with Cl, CO and an adatom, a finer k-mesh than the energies' moved an energy of adsorption by up to 0.007 eV (0.4%), a wider cell (where the site was the same) by 0.01 eV (0.6%), and more held layers by 0.05 eV (2.7%), where the percentages are of those energies' mean size. The clean slab has no moment in rev-vdW-DF2, but r²SCAN+rVV10 has a magnetic state that is 1 meV an atom lower, which isn't used.", "method": "Plane-wave PAW DFT in our DFT code. rev-vdW-DF2 made the structures and vibrations, from starts that learned potentials proposed, and r²SCAN+rVV10, optB88-vdW and RPBE are single points on those structures. optB88-vdW is close kin to rev-vdW-DF2, so their agreement shows little, and RPBE has no dispersion, so it binds large fragments too weakly. A star marks what is adsorbed. Each fragment is alone in its cell on a clean face, where a film that grows is crowded and rough. Energies are electronic, with no zero-point energy unless they say so. The slab is Al32Ru32, with its lowest 32 atoms held, in a cell of 1.01 nm² by 22.5 Å, with a dipole correction. Its k-mesh is 2×2 shifted for structures and 3×3 for energies, which are extrapolated from a Gaussian smearing of 0.2 eV. Each energy had a search for lower electronic states. rev-vdW-DF2's also tested for a magnet, and the other methods have spin only where it found one. Wavenumbers are with the slab held still, so by the reduced mass the stretch of a bond to one of its atoms is too low, by up to about half where that atom is much the lighter. Reactants and products are each at their lowest found, and apart, from runs that aren't among those timed here. Atoms count as bonded within 1.22 times the sum of their covalent radii plus 0.1 Å, and hollows of different stacking aren't told apart.", "search": "The learned potential PET-MAD began 18 scans and 40 guesses with the bonds half made, and refined the lowest, which it also tried at 24 other places. Another learned potential climbed from 32 copies of the lowest tops. DFT tried 3 of the lowest paths, and a lower one may exist. Moves between sites and conformers are taken to be faster than the step. One calculator jumped between all these structures, which is the likely cause of any warning on its trajectory's energy.", "known_errors": ["Against 15 barriers of small molecules on Ru, Rh, Ir and NiAl, derived from measurements (three are those of functionals that match molecular beams, one of them RPBE), the mean absolute error was 0.41 eV (46% of the mean size) in rev-vdW-DF2, 0.50 (55%) in r²SCAN+rVV10, 0.35 (39%) in optB88-vdW and 0.16 (18%) in RPBE. On average rev-vdW-DF2 put the 7 from the gas 0.56 eV (77%) too low, the 5 splittings on the surface 0.29 eV (31%) too low and the 3 recombinations 0.28 eV (22%) too high. In rev-vdW-DF2, 29 differences between them of over 0.2 eV (0.87 on average) were 58% off, and 86% had the right sign. So rev-vdW-DF2 missed our pass mark (0.2 eV and 25%, with differences under 50% off and 85% right in sign). RPBE met it. Trends between faces are barely tested. No measured case had a halogen, a precursor or a large ligand, or was on Mo or a silicide.", "A random 162 steps were searched again on PET-MAD alone, about three times as hard and from another seed. In rev-vdW-DF2 its top was over 0.1 eV lower (about 14% of a typical barrier) in 24, and that much higher in 11. Only 10 of the lower ones were converged saddles that lead to the products, and those were at most 0.5 eV lower.", "As a test of the program alone, VASP made r²SCAN+rVV10 single points on the same structures for 1099 steps of smaller fragments without spin. Its barriers differed from our DFT code's by a mean 0.004 eV (0.6% of their mean size), and by at most 0.03."], "outcome": "The top is a saddle that was converged on DFT's forces, with a negative curvature along its mode. DFT relaxations from its two sides gave the structures before and after it. Those could stop at 0.05 eV/Å, so either may be a shelf and no true minimum.", "top_above_the_reactants_eV": {"rev-vdW-DF2": 0.4, "r²SCAN+rVV10": 0.4, "optB88-vdW": 0.45, "RPBE": 0.52, "range": "0.12 eV, 27% of their mean size (0.05 eV without RPBE)"}, "reaction_energy_eV": {"rev-vdW-DF2": -0.34, "r²SCAN+rVV10": -0.48, "optB88-vdW": -0.25, "RPBE": -0.22, "range": "0.26 eV, 81% of their mean size (0.23 eV without RPBE)", "signs": "agree"}, "rates": {"about": "By transition-state theory, at kT/h over the highest in free energy of the top and the two sides, with no tunnelling, diffusion or count of equivalent paths. Where two fragments meet, a constant is per site, and is to be multiplied by both coverages. The adsorbate's atoms vibrate harmonically on a rigid slab, with imaginary modes and those under 50 cm⁻¹ raised to that, which understates the entropy of what is loosely bound.", "°C": [200, 300, 400], "forward": {"rev-vdW-DF2_zero_point_change_to_the_top_eV": -0.14, "rev-vdW-DF2_prefactor_over_the_top_at_300_°C_per_s": "5.2e+12", "log10_rate_constant_per_s": {"rev-vdW-DF2": [10.0, 10.5, 10.9], "r²SCAN+rVV10": [10.0, 10.5, 10.9], "optB88-vdW": [9.4, 10.0, 10.4], "RPBE": [8.7, 9.4, 10.0], "range": [1.3, 1.1, 0.9], "range_without_RPBE": [0.6, 0.5, 0.5]}}, "backward": {"rev-vdW-DF2_zero_point_change_to_the_top_eV": -0.01, "rev-vdW-DF2_prefactor_over_the_top_at_300_°C_per_s": "7.5e+12", "log10_rate_constant_per_s": {"rev-vdW-DF2": [5.1, 6.5, 7.5], "r²SCAN+rVV10": [3.5, 5.2, 6.4], "optB88-vdW": [5.4, 6.8, 7.7], "RPBE": [5.0, 6.4, 7.4], "range": [1.9, 1.6, 1.3], "range_without_RPBE": [1.9, 1.6, 1.3]}}}, "in_rev-vdW-DF2": {"apart": {"CH2CCHC*": "C to 2 Al and 2 Ru; C to 1 Ru (×2); C to 2 Ru", "CHCCHC*": "C to 1 Al and 2 Ru; C to 1 Ru; C to 2 Al and 1 Ru (×2)", "H*": "H to 2 Ru"}, "along_the_path": {"before": {"eV_against_the_top_on_the_structures_mesh": -0.14, "parting_C5–H6_Å": 1.17, "bonded": "C to 1 Al and 2 Ru; C to 1 Al; C to 1 Al and 1 Ru; C to 2 Ru; H to 1 Ru"}, "top": {"eV_against_the_top_on_the_structures_mesh": 0.0, "parting_C5–H6_Å": 1.5, "bonded": "C to 1 Al and 2 Ru; C to 1 Al; C to 1 Al and 1 Ru; C to 2 Ru; H to 1 Ru"}, "after": {"eV_against_the_top_on_the_structures_mesh": -0.7, "parting_C5–H6_Å": 2.99, "bonded": "C to 1 Al and 2 Ru; C to 1 Al; C to 1 Al and 1 Ru; C to 2 Ru; H to 2 Ru"}}, "at_the_top": {"bonds_to_the_slab_Å": {"C1–Ru(s)": [1.94, 2.04], "C1–Al(s)": [2.12], "C2–Al(s)": [2.37], "C4–Ru(s)": [2.09], "C4–Al(s)": [2.17], "C5–Ru(s)": [2.15, 2.19], "H6–Ru(s)": [1.68]}, "own_bonds_Å": {"C1–C2": 1.44, "C2–H3": 1.1, "C2–C4": 1.41, "C4–C5": 1.42, "C5–H7": 1.09}, "bader_charge_e": -1.44, "bader_charges_e": {"C1": -0.69, "C2": -0.07, "H3": 0.06, "C4": -0.47, "C5": -0.29, "H6": -0.04, "H7": 0.07}, "work_function_eV": {"clean": 4.91, "with_it": 4.65}, "d_band_centre_of_the_bonded_atoms_when_clean_eV": -0.83, "largest_move_of_a_slab_atom_Å": 0.25, "wavenumbers_cm-1": "776i 192 248 293 314 405 447 493 548 566 606 763 870 980 1098 1112 1220 1351 1796 2989 3033", "structure_Å": "C1 0.00 0.00 1.23; C2 -0.99 0.60 2.09; H3 -1.39 -0.02 2.91; C4 -1.77 1.69 1.66; C5 -3.16 1.95 1.76; H6 -4.05 0.73 1.79; H7 -3.63 2.45 2.62; Al(s) -1.33 0.73 -0.24; Ru(s) -0.36 -1.66 0.12; Ru(s) 1.33 0.75 0.04; Ru(s) -2.18 3.09 0.17; Ru(s) -3.95 0.82 0.12"}}, "run_times": ["a search for a fragment's poses with the learned potential PET-MAD (71 atoms): 361 s on 16 vCPUs (AMD EPYC).", "a search for a step's saddles with the learned potential PET-MAD (71 atoms): 448 s on 16 vCPUs (Intel Xeon).", "rev-vdW-DF2 search for a saddle and its ends in our DFT code, with the learned potential PET-MAD choosing the steps, 2 runs (71 atoms): 168 to 510 s each on 16 vCPUs (AMD EPYC, Intel Xeon).", "rev-vdW-DF2 relaxation of a slab in our DFT code (64 atoms): 22 s on 16 vCPUs (AMD EPYC).", "rev-vdW-DF2 single point on a slab in our DFT code, with a search for lower electronic states, 3 runs (64 to 71 atoms): 40 to 566 s each on 16 vCPUs (Intel Xeon).", "r²SCAN+rVV10 single point on a slab in our DFT code, with a search for lower electronic states, 2 runs (64 to 71 atoms): 60 to 119 s each on 16 vCPUs (AMD EPYC, Intel Xeon).", "optB88-vdW single point on a slab in our DFT code, with a search for lower electronic states, 2 runs (64 to 71 atoms): 61 to 98 s each on 16 vCPUs (Intel Xeon).", "RPBE single point on a slab in our DFT code, with a search for lower electronic states, 2 runs (64 to 71 atoms): 22 to 56 s each on 16 vCPUs (Intel Xeon).", "searches for saddles and their ends with a learned potential, and not DFT (71 atoms): 16 s on one shared H100.", "rev-vdW-DF2 force constants of an adsorbate by finite differences in our DFT code, 2 runs (71 atoms): 191 to 301 s each on 16 vCPUs (AMD EPYC, Intel Xeon)."]}